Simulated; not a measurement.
{"formula": "MnCoNiAl", "space_group": "F-43m", "property": "orbital make-up of the electronic states", "method": {"name": "r²SCAN, with Löwdin's projections of the states", "program": "our DFT code", "known_error": "In our tests on 61 crystals, our DFT code and VASP agreed within 0.05 eV on a centre and 1 point on a share nine times in ten, but another choice of orbitals often changes a share by 10 to 60% of itself, and typically moves a centre by 0.1 eV, or by 0.3 for an early metal's d and 0.7 for a metal's p."}, "notes": ["Our DFT code projects the states on free atoms' orbitals, made orthogonal by Löwdin's method, and our own script averages over energy, so counts and shares are approximate.", "A shell's centre is the mean energy of the middle 80% of its filled states, over all its element's atoms, and its marks are the means around their 10% and 90% points. Its count includes its share of the bonds, so a formally empty shell has one too.", "Energies are from the Fermi level, and states are counted down to −12 eV, or −17 for Al 3p. A shell may have gaps between its marks, so its centre is a mean and needn't be a level. Weight in a distant band can pull a mark far out, and the centre too.", "Densities of states are of both spins, and are converged to about 5%, except beside narrow peaks and in dips. Those at the Fermi level are averaged over about 0.1 eV, so beside a steep edge they take in its tail.", "The rest of the states lies in shells that aren't named, such as most elements' outer s, or in no orbital, as between the atoms. Most metals' empty p shells aren't projected on, so their neighbours' counts and shares take in part of that weight.", "The remaining notes are on the crystal's structure and ground state.", "r²SCAN can give a metal moments that are too large, or that the real one lacks, and can choose the wrong order."], "structure": {"cell": {"a": 5.731}, "sites": [["Mn", "4a", 0, 0, 0], ["Co", "4c", 0.25, 0.25, 0.25], ["Ni", "4d", 0.75, 0.75, 0.75], ["Al", "4b", 0.5, 0.5, 0.5]], "relaxed_in": "r²SCAN", "starting_structure": "a calculated one from the Open Quantum Materials Database"}, "values": {"filled_shells": {"Mn 3d": {"electrons_per_atom": 5.7, "centre_eV": -2.51, "lower_mark_eV": -4.6, "upper_mark_eV": -0.9}, "Co 3d": {"electrons_per_atom": 7.9, "centre_eV": -2.03, "lower_mark_eV": -4.0, "upper_mark_eV": -0.9}, "Ni 3d": {"electrons_per_atom": 8.8, "centre_eV": -2.49, "lower_mark_eV": -4.1, "upper_mark_eV": -1.3}, "Al 3p": {"electrons_per_atom": 2.7, "centre_eV": -3.73, "lower_mark_eV": -6.6, "upper_mark_eV": -1.1}}, "states_at_the_fermi_level_per_eV_per_atom": 0.2, "mean_states_per_eV_per_atom_in_ranges_from_the_fermi_level": {"−1.5 to 0 eV": 1.05, "−0.3 to 0 eV": 0.23, "0 to 0.3 eV": 0.19, "0 to 1.5 eV": 0.43}, "shares_at_the_fermi_level_percent": {"Mn 3d": 24, "Al 3p": 23, "Co 3d": 21, "Ni 3d": 13, "the rest": 19}, "states_at_the_fermi_level_per_eV_per_atom_of_its_element": {"Mn 3d": 0.19, "Co 3d": 0.17, "Ni 3d": 0.1, "Al 3p": 0.19}}, "ground_state": {"method": "r²SCAN", "program": "our DFT code", "energy_above_hull_meV_per_atom": 0, "magnetic_order": "ferromagnetic"}, "notes_on_the_results": {"notes": ["Within 1.5 eV of the Fermi level the density of states, per eV and atom and averaged over about 0.1 eV, is highest (2.16) at −1.25 eV. It stays above half of that from −2.88 to −0.83 eV, which reaches beyond those 1.5 eV. Within 1.5 eV of the Fermi level it is lowest (0.17) at +0.50 eV."]}, "run_times": {"this_property": ["Our DFT code, r²SCAN single point with density of states (4 atoms, 11×11×11 k-mesh, 20×20×20 k-mesh for the density of states, spin-polarised): 53 s on 4 vCPUs (AMD EPYC)."]}}